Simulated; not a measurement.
{"formula": "KSn2Se4", "space_group": "Cm", "property": "Mössbauer parameters", "of": {"nucleus": "119Sn"}, "method": {"name": "r²SCAN+rVV10", "program": "dft", "known_error": "In our tests its isomer shifts missed 27 measured ones by 0.12 mm/s on average, and its splittings were typically a quarter off, and too large for tin(II)."}, "notes": ["The parameters are for atoms at rest. Velocities are for the γ ray of 23.87 keV. The splitting has the sign of eQVzz, for the excited level's tabulated quadrupole moment Q of −132 mb (Stone, IAEA, INDC(NDS)-0833, 2021). A site's number counts its element's sites in the structure's order.", "The isomer shift is against CaSnO₃ or SnO₂, from the density at the nucleus by a straight line that is fitted to the measured shifts of 27 sites. How well it ranks similar crystals hasn't been tested.", "Spin–orbit coupling is left out, which can move the gradients at and beside Sn. In our tests it moved some heavy elements' by next to nothing, and Bi's in Bi₂Se₃ by over half.", "The remaining notes are on the crystal's structure and ground state.", "The gap in r²SCAN+rVV10 is typically 20 to 30% too narrow, by our tests."], "values": {"sites": {"Sn1": {"isomer_shift_mm_per_s": 1.57, "quadrupole_splitting_mm_per_s": -0.59, "Vzz_1e21_V_per_m2": 6.88, "asymmetry": 0.41, "Vzz_axis": "along b"}, "Sn2": {"isomer_shift_mm_per_s": 3.27, "quadrupole_splitting_mm_per_s": 1.66, "Vzz_1e21_V_per_m2": -18.5, "asymmetry": 0.71, "Vzz_axis": "along a"}, "Sn3": {"isomer_shift_mm_per_s": 1.57, "quadrupole_splitting_mm_per_s": 0.8, "Vzz_1e21_V_per_m2": -9.42, "asymmetry": 0.36, "Vzz_axis": "towards a neighbouring Se"}}, "mean_isomer_shift_mm_per_s": 1.99}, "structure": {"cell": {"a": 6.473, "b": 18.947, "c": 7.422, "beta": 96.8}, "sites": [["K", "4b", 0, 0.1549, 0], ["Sn", "2a", 0.4033, 0, 0.5864], ["Sn", "2a", 0.5083, 0, 0.0933], ["Sn", "4b", 0.4863, 0.189, 0.4058], ["Se", "2a", 0.1772, 0, 0.8365], ["Se", "2a", 0.1845, 0, 0.2864], ["Se", "4b", 0.0077, 0.3351, 0.0803], ["Se", "4b", 0.1175, 0.1879, 0.5032], ["Se", "4b", 0.1801, 0.4025, 0.6148]], "relaxed_in": "r²SCAN+rVV10", "starting_structure": "a calculated one from the Materials Project"}, "ground_state": {"method": "r²SCAN+rVV10", "program": "dft", "energy_above_hull_meV_per_atom": 17, "magnetic_order": "none"}, "notes_on_the_results": {"notes": ["By Löwdin's projections, Sn1's valence shell holds 1.24 s and 2.06 p electrons, of which the p orbital along the axis of Vzz holds 0.68 electrons, and the two across it 0.69 each on average; Sn2's valence shell holds 1.82 s and 1.82 p electrons, of which the p orbital along the axis of Vzz holds 0.74 electrons, and the two across it 0.54 each on average; Sn3's valence shell holds 1.25 s and 2.07 p electrons, of which the p orbital along the axis of Vzz holds 0.72 electrons, and the two across it 0.67 each on average. These counts move charge from anions to cations, so they compare only between sites with like neighbours, and to about 0.03 electron. In our tests such counts followed large changes of a gradient, but not always those of about 10%. In a few test crystals an s electron was worth about +3.6 mm/s of shift, and a p electron −0.4."]}, "run_times": {"this_property": ["r²SCAN+rVV10 single point with electric field gradients (14 atoms, 80 k-points): 23 s on 16 vCPUs (AMD EPYC).", "r²SCAN+rVV10 single point (14 atoms, 80 k-points): 33 s on 16 vCPUs (AMD EPYC).", "Together these used 15 vCPU-minutes."]}}